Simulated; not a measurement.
{"formula": "Ca2Fe6P5", "space_group": "I4/mmm", "property": "electric field gradients and quadrupole couplings", "method": {"name": "r²SCAN", "program": "dft", "known_error": "In our tests on 74 crystals, none a known magnet or with a U, 83 quadrupole couplings lay typically 10% from the measured ones, but small ones can be far off, and in four salts with nearly degenerate d orbitals Fe's Mössbauer splittings were mostly 1.6 to 3 times too large."}, "notes": ["The gradients are for atoms at rest. Vzz is the tensor's principal value of largest size. A coupling is the size of eQVzz/h, for the isotope's tabulated quadrupole moment Q (Stone, IAEA, INDC(NDS)-0833, 2021). A site's number counts its element's sites in the structure's order.", "The gradients are those of the magnetic state, whose order, uneven filling of the orbitals or slight distortion can give a site a gradient or an asymmetry that the structure's symmetry forbids. Where it makes a site's atoms differ, the largest is given. An NQR line leaves out the hyperfine field of that order, which would split it.", "The remaining notes are on the crystal's structure and ground state.", "r²SCAN puts the magnetic metals Cr, Fe and Co too low in energy beside many of their compounds, so one that has been made can seem unstable, most of all where that element is among its competing phases.", "In square sheets of Fe in tetrahedra, r²SCAN gives moments that are too large, and often a gap. Real crystals with such sheets are mostly metals, with smaller moments or, as in FeSe and LiFeAs, no magnetic order.", "r²SCAN can give a metal moments that are too large, or that the real one lacks, and can choose the wrong order."], "caution": "Some of these results are doubtful; see the notes after them.", "values": {"sites": {"Ca": {"Vzz_1e21_V_per_m2": 0.76, "asymmetry": 0.95, "Vzz_axis": "at right angles to c", "isotope": "43Ca", "quadrupole_coupling_size_MHz": 0.749, "highest_NQR_line_MHz": 0.145}, "Fe1": {"Vzz_1e21_V_per_m2": 2.45, "asymmetry": 0.37}, "Fe2": {"Vzz_1e21_V_per_m2": 1.2, "asymmetry": 0.61}, "P1": {"Vzz_1e21_V_per_m2": 0.92, "asymmetry": 0.47}, "P2": {"Vzz_1e21_V_per_m2": -1.36, "asymmetry": 0.95}, "P3": {"Vzz_1e21_V_per_m2": -0.64, "asymmetry": 0.39}}}, "structure": {"cell": {"a": 3.776, "c": 28.038}, "sites": [["Ca", "4e", 0, 0, 0.1494], ["Fe", "4d", 0, 0.5, 0.25], ["Fe", "8g", 0, 0.5, 0.0472], ["P", "2a", 0, 0, 0], ["P", "4e", 0, 0, 0.2942], ["P", "4e", 0, 0, 0.4068]], "relaxed_in": "r²SCAN", "starting_structure": "a calculated one from the Open Quantum Materials Database"}, "ground_state": {"method": "r²SCAN", "program": "dft", "energy_above_hull_meV_per_atom": 44, "magnetic_order": "antiferromagnetic"}, "notes_on_the_results": {"notes": ["At Fe1, Fe2, P1, P2 and P3, a coarser mesh of k-points may change the gradient by up to a quarter, or by 0.04 × 10²¹ V/m² where it is small.", "Where the asymmetry is near 1, Vzz's sign and axis say little.", "The remaining notes are on the crystal's structure and ground state.", "In its magnetic order, a distortion strains the crystal by up to 2.1%, which is averaged out in the structure that is given."]}, "run_times": {"this_property": ["r²SCAN single point with electric field gradients, 2 runs (26 atoms, spin-polarised): 39 s (160 k-points) and 57 s (240 k-points) on 16 vCPUs (AMD EPYC)."]}}